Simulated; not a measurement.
{"formula": "C12H10AgN3O5", "space_group": "C2", "property": "band gap under pressure", "method": {"name": "r²SCAN+rVV10, from cells of slightly less and more volume with the shape and atoms relaxed, at 0 K", "program": "dft", "known_error": "In our tests of r²SCAN on nine mostly stiff crystals without moments, the gap's dE/d ln V was on average 1.0 eV from the measured one and its dE/dP 7 meV per GPa, though a soft crystal's error per GPa can be many times that."}, "notes": ["Its molecules, chains or layers are only weakly bound to one another, so the modulus, and any slope per GPa, is rough.", "The remaining notes are on the crystal's structure and ground state.", "r²SCAN+rVV10 puts Cu's and Ag's filled d levels too high, so such a compound's gap is typically 0.6 to 1.1 eV too narrow, and can close."], "caution": "Some of these results are doubtful; see the notes after them.", "structure": {"cell": {"a": 22.259, "b": 7.771, "c": 3.545, "beta": 90.96}, "sites": [["Ag", "2a", 0, -0.003, 0], ["C", "4c", 0.0945, 0.2225, 0.4112], ["C", "4c", 0.1248, 0.9396, 0.4023], ["C", "4c", 0.148, 0.2733, 0.5865], ["C", "4c", 0.1552, 0.4568, 0.6763], ["C", "4c", 0.1791, 0.9796, 0.5807], ["C", "4c", 0.1912, 0.1491, 0.6742], ["O", "2a", 0, 0.4556, 0], ["O", "4c", 0.044, 0.6978, 0.8727], ["O", "4c", 0.1963, 0.5147, 0.8687], ["N", "2a", 0, 0.616, 0], ["N", "4c", 0.0828, 0.0586, 0.3191], ["H", "4c", 0.06, 0.3167, 0.3412], ["H", "4c", 0.1137, 0.8092, 0.3187], ["H", "4c", 0.1192, 0.5407, 0.5638], ["H", "4c", 0.211, 0.8783, 0.6451], ["H", "4c", 0.2331, 0.1845, 0.8143]], "relaxed_in": "r²SCAN+rVV10", "starting_structure": "a measured one from the Crystallography Open Database"}, "values": {"gap_slope_with_pressure_meV_per_GPa": -125, "gap_slope_with_log_volume_eV": 1.84, "least_direct_gap_slope_with_log_volume_eV": 1.85, "hydrostatic_bulk_modulus_GPa": 14.8}, "ground_state": {"method": "r²SCAN+rVV10", "program": "dft", "energy_above_hull_meV_per_atom": 408, "band_gap_eV": 2.07, "magnetic_order": "none"}, "notes_on_the_results": {"notes": ["With 2% less and more volume (steps of 0.02 in ln V), and the shape and atoms relaxed, the pressure changes by +0.32 and −0.27 GPa, which is a bulk modulus of 14.8 GPa. Each 1% of volume changes a by 0.15%, b by 0.30% and c by 0.55%, and the angles too.", "The r²SCAN+rVV10 gap changes by −37 meV when squeezed and by +36 meV when stretched, so dE/d ln V is 1.84 eV and dE/dP is −124.5 meV per GPa.", "The gap stays direct, so the least direct gap has nearly the same slope.", "Its elastic constants didn't settle whether the structure is mechanically stable, and these results are for it with its symmetry kept.", "The remaining notes are on the crystal's structure and ground state.", "Its volume ends 5% smaller than in the measured structure from which it began. The calculation leaves out thermal and zero-point expansion."]}, "run_times": {"this_property": ["r²SCAN+rVV10 relaxation in a fixed cell, 9 runs (31 atoms, 144 k-points): from 12 s (1 step) to 70 s (9 steps) on 16 vCPUs, summing to 5.7 min.", "r²SCAN+rVV10 single point with band energies, 3 runs (31 atoms, 35 k-points, bands at 34 k-points): 7 to 8 s each on 16 vCPUs (AMD EPYC), summing to 23 s.", "Together these used 97 vCPU-minutes."]}}